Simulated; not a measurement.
{"formula": "C6H6CdN4O4", "space_group": "P-1", "property": "refractive index and optical absorption", "method": {"name": "r²SCAN+rVV10 by independent particles, moved to HSE06's gap, without excitons, local fields, phonons or spin–orbit coupling", "program": "dft", "known_error": "In our tests on 54 crystals with direct gaps over 1.2 eV, it missed the refractive index measured below the gap by 3% on average, while Abbe numbers were about a quarter too high, and absorption near the edge was often only half the measured."}, "notes": ["Local fields would lower the index and the absorption most for light polarised perpendicular to its layers. In our tests on four layered semiconductors, that index less the one within the layers was 0.2 to 0.6 too high, so a large birefringence may be half the real one, and a small one many times too small or of the wrong sign.", "The onsets share the error of HSE06's gap. In our tests on 150 semiconductors to which it gave 1 to 4 eV, HSE06 missed the measured gap by 0.3 eV on average, and was up to about 1 eV too narrow in ionic ones.", "Coordinates of k are in the reciprocal axes of the conventional cell.", "The remaining notes are on the crystal's structure and ground state.", "r²SCAN makes azides too stable beside N₂. So an azide can seem stable though the real one would release energy by giving off N₂.", "The gap in r²SCAN+rVV10 is typically 20 to 30% too narrow, by our tests."], "caution": "The crystal's structure or ground state is in some doubt; see the notes after the results.", "values": {"refractive_index_at_long_wavelengths": 1.83, "electronic_permittivity": 3.33, "refractive_index_at_589_nm": 1.89, "refractive_index_at_589_nm_by_polarisation": {"at 18° from a": 1.67, "at 35° from b": 1.83, "at 32° from c": 2.15}, "birefringence_at_long_wavelengths": 0.406, "birefringence_at_589_nm": 0.478, "abbe_number": 15, "onset_of_direct_absorption_at_1_per_μm_eV": 3.63, "onset_above_band_gap_eV": 0.05, "onset_of_direct_absorption_at_10_per_μm_eV": 3.68, "direct_absorption_at_589_nm_per_μm": 0, "efficiency_of_an_ideal_solar_cell_0.5_μm_thick_by_direct_absorption_percent": 0.8}, "structure": {"cell": {"a": 6.56, "b": 7.798, "c": 9.325, "alpha": 98.6, "beta": 99.16, "gamma": 106.94}, "sites": [["Cd", "1a", 0, 0, 0], ["Cd", "1c", 0, 0.5, 0], ["C", "2i", 0.1487, 0.3312, 0.2794], ["C", "2i", 0.1889, 0.2664, 0.5365], ["C", "2i", 0.2077, 0.3937, 0.4453], ["C", "2i", 0.2285, 0.3232, 0.6881], ["C", "2i", 0.2759, 0.5789, 0.512], ["C", "2i", 0.3111, 0.6313, 0.664], ["O", "2i", 0.0484, 0.1626, 0.2309], ["O", "2i", 0.2007, 0.4517, 0.2039], ["O", "2i", 0.3108, 0.5549, 0.8939], ["O", "2i", 0.3598, 0.1327, 0.988], ["N", "2i", 0.1185, 0.7968, 0.1213], ["N", "2i", 0.2917, 0.8626, 0.2057], ["N", "2i", 0.2828, 0.5035, 0.7492], ["N", "2i", 0.4596, 0.9285, 0.2864], ["H", "2i", 0.145, 0.1221, 0.4886], ["H", "2i", 0.2174, 0.234, 0.7665], ["H", "2i", 0.2997, 0.6833, 0.4459], ["H", "2i", 0.3589, 0.7719, 0.7231], ["H", "2i", 0.4022, 0.0816, 0.9007], ["H", "2i", 0.4697, 0.2549, 0.0296]], "relaxed_in": "r²SCAN+rVV10", "starting_structure": "a measured one from the Crystallography Open Database"}, "ground_state": {"method": "r²SCAN+rVV10", "program": "dft", "energy_above_hull_meV_per_atom": 327, "magnetic_order": "none"}, "notes_on_the_results": {"notes": ["Every transition is moved up by 0.86 eV, which makes the least direct gap 3.62 eV, as in HSE06. The band gap in HSE06 is 3.58 eV, and without phonons nothing is absorbed between the two.", "The transition across r²SCAN+rVV10's least direct gap, at a point near k = (−0.33, 0.33, 0.08), is weak: its Kane energy 2|p|²/m is 0.04 eV, as a mean over polarisations. The first transition at that point whose mean Kane energy is 1 eV or more lies 2.20 eV higher. But absorption is strong just above that gap, so the transition across the least direct gap doesn't describe the edge.", "The polarisations' onsets lie close together: their spread, from where one reaches 1 per μm to where all do, is 0.07 eV.", "Up to 11 eV, the mean ε₂, smoothed, has peaks of 2.8 at 4.2 eV, 1.9 at 4.8 eV, 2.2 at 5.3 eV and 5.3 at 6.4 eV.", "The remaining notes are on the crystal's structure and ground state.", "The crystal's relaxation moved far from the starting structure."]}, "run_times": {"this_property": ["HSE06 single point with band energies (42 atoms, 24 k-points, bands at 6 k-points): 38 s on 32 vCPUs (AMD EPYC).", "r²SCAN+rVV10 single point with independent-particle optics, 2 runs (42 atoms, 48 k-points): 34 s (1 k-point for the optics, 60 empty bands) and 5.6 min (105 empty bands) on 16 vCPUs (AMD EPYC).", "Together these used 2.0 vCPU-hours."]}}